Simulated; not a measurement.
{"formula": "TaW2Se4S2", "space_group": "R3m", "property": "magnetic moments under pressure", "method": {"name": "r²SCAN+rVV10, from cells of slightly less and more volume with the shape and atoms relaxed, at 0 K", "program": "dft", "known_error": "In our tests of r²SCAN on three strongly magnetic metals, the net moment's fall with pressure was within 12% of the measured one in two of them, but three times too small in YFe₂, and in 29 crystals whose d ln m/d ln V was 1 or more, another meta-GGA found no magnetic order in half, and typically differed by a factor of two in the rest."}, "notes": ["Its molecules, chains or layers are only weakly bound to one another, so the modulus, and any slope per GPa, is rough.", "The values leave out spin–orbit coupling."], "caution": "The crystal's structure or ground state is in some doubt; see the notes after the results.", "structure": {"cell": {"a": 3.311, "c": 57.522}, "sites": [["Ta", "3a", 0, 0, 0], ["W", "3a", 0, 0, 0.2238], ["W", "3a", 0, 0, 0.4438], ["Se", "3a", 0, 0, 0.0816], ["Se", "3a", 0, 0, 0.1393], ["Se", "3a", 0, 0, 0.5283], ["Se", "3a", 0, 0, 0.586], ["S", "3a", 0, 0, 0.3062], ["S", "3a", 0, 0, 0.3605]], "relaxed_in": "r²SCAN+rVV10", "starting_structure": "a calculated one from the Alexandria database"}, "values": {"log_moment_slope_with_log_volume": 0.86, "hydrostatic_bulk_modulus_GPa": 40.9}, "ground_state": {"method": "r²SCAN+rVV10", "program": "dft", "energy_above_hull_meV_per_atom": 8, "magnetic_order": "ferromagnetic", "kind_of_order_is_decided_in_this_method": false}, "notes_on_the_results": {"notes": ["With 2% less and more volume (steps of 0.02 in ln V), and the shape and atoms relaxed, in the same magnetic order, the pressure changes by +0.92 and −0.71 GPa, which is a bulk modulus of 40.9 GPa. Each 1% of volume changes a by 0.12% and c by 0.75%.", "The integral of the spin density's size, which is 0.07 μB per atom, changes by −1.56% when squeezed and by +1.89% when stretched, so d ln m/d ln V is 0.86. The net moment changes by −0.008 and +0.011 μB per formula unit.", "The remaining notes are on the crystal's structure and ground state.", "The crystal's relaxation moved far from the starting structure.", "The crystal's relaxation began in space group P3m1 with 9 atoms in the primitive cell, and didn't keep that symmetry.", "The magnetic order is undecided, since the lowest states are too close to rank with confidence. DFT often gives a metal weak moments that the real one lacks, so this one's may not be real."]}, "run_times": {"this_property": ["r²SCAN+rVV10 relaxation in a fixed cell, 7 runs (9 atoms, 512 k-points, spin-polarised): from 49 s (1 step) to 2.1 min (5 steps) on 16 vCPUs (AMD EPYC), summing to 9.9 min."]}}